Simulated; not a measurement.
{"formula": "Bi2Fe2Ga2O9", "space_group": "Pbam", "property": "surface energy and band edges", "of": {"face": "(1 0 0)", "termination": "Bi, with GaO at 1.37 Å beneath it as cut"}, "method": {"name": "r²SCAN+U (U = 2.5 eV on Fe) on a slab, with HSE06 for the band edges that are marked so", "program": "dft", "known_error": "Magnets with a gap are untested, and on ten faces of other crystals ionisation energies were on average 0.8 eV too low in r²SCAN and 0.4 eV off in HSE06, and up to 1.7 and 1.1 too low. No slab in those tests had a U."}, "notes": ["The slab was started in the crystal's magnetic order, and no other was tried at the face.", "The band edges are the crystal's own, and leave out the face's states in the gap.", "The moments are sizes, for each element's outermost atoms, however deep those lie. Each is within a sphere whose radius is about 0.4 of its atom's shortest bond, so a change in that bond at the face changes the value by that alone.", "The cut isn't flat, but goes round some atoms.", "With a U, the d or f electrons at a face may have several states, and no other was sought.", "The slab is bare and stoichiometric. A learned potential (PET-OMat) chose its cut and starting positions, from which r²SCAN+U relaxed it, with its middle held. A reconstruction may have been missed.", "The remaining notes are on the crystal's structure and ground state.", "In our tests on oxides, the gap in r²SCAN with a U missed measured ones by 0.5 eV on average, and was about as often too wide as too narrow.", "r²SCAN+U can choose the wrong magnetic order, or give one to a crystal that really has none."], "caution": "The crystal's structure or ground state is in some doubt; see the notes after the results.", "structure": {"cell": {"a": 8.045, "b": 8.4, "c": 5.966}, "sites": [["Bi", "4g", 0.1801, 0.3235, 0], ["Fe", "4e", 0, 0, 0.2591], ["Ga", "4h", 0.1469, 0.6617, 0.5], ["O", "2d", 0, 0.5, 0.5], ["O", "4g", 0.1522, 0.0654, 0], ["O", "4h", 0.1357, 0.0938, 0.5], ["O", "8i", 0.1281, 0.7891, 0.2441]], "relaxed_in": "r²SCAN+U (U = 2.5 eV on Fe)", "starting_structure": "a calculated one from the Open Quantum Materials Database", "slab": {"atoms": 90, "thickness_A": 24.1, "surface_cell": {"a": 5.97, "b": 8.4, "gamma": 90.0}}}, "values": {"surface_energy_J_per_m2": 0.89, "ionisation_energy_eV": 4.72, "electron_affinity_eV": 2.55, "ionisation_energy_hse06_eV": 5.4, "electron_affinity_hse06_eV": 2.24, "gap_at_face_eV": 1.69, "filled_surface_states_above_valence_top_eV": 0.48, "tensile_surface_stress_averaged_over_directions_N_per_m": -0.4, "outer_atoms_move_out_from_slab_middle_A": {"Bi": -0.1}, "moment_within_spheres_of_topmost_atoms_μB": {"Fe": 3.82}, "their_moment_within_spheres_in_the_crystal_μB": {"Fe": 3.98}}, "ground_state": {"method": "r²SCAN+U", "program": "dft", "energy_above_hull_meV_per_atom": 8, "magnetic_order": "antiferromagnetic"}, "notes_on_the_results": {"notes": ["Relaxing forms new Ga–O bonds of 1.94 Å in place of severed ones.", "The cut breaks 4.0 Bi–O (2.18 Å) and 4.0 Ga–O (1.84 Å) bonds per nm², besides 8.0 Bi–O (3.03 Å) contacts, for the two new faces together.", "The values leave out spin–orbit coupling, which takes the crystal's gap from 2.17 to 2.16 eV, and can move both band edges.", "The remaining notes are on the crystal's structure and ground state.", "In rougher runs, whose k-points may differ, another magnetic order lies only 2.8 meV per Fe above the one that is given, and has a gap in r²SCAN+U that is about 0.4 eV wider."]}, "run_times": {"this_property": ["The learned potential PET-OMat, first guess at the structure, which DFT may not use (30 atoms): 12 s on 4 vCPUs (Intel Xeon).", "The learned potential PET-OMat, screening and relaxations of candidate slabs, 4 runs: from 77 s (at most 96 atoms, 1 face) to 6.2 min (at most 96 atoms, 10 faces) on 16 vCPUs, summing to 14 min.", "r²SCAN+U relaxation in a fixed cell, 6 runs (spin-polarised, cell with vacuum): from 56 s (60 atoms, 4 k-points, 6 steps) to 2.3 min (90 atoms, 6 k-points, 7 steps) on 16 vCPUs (AMD EPYC), summing to 9.8 min.", "r²SCAN+U single point, 12 runs (spin-polarised): from 15 s (30 atoms, 36 k-points) to 2.0 min (90 atoms, 12 k-points, cell with vacuum) on 16 vCPUs (AMD EPYC), summing to 9.7 min.", "r²SCAN+U single point with band energies, 3 runs (90 atoms, spin-polarised, cell with vacuum): from 2.7 min (9 k-points, bands at 20 k-points) to 4.9 min (12 k-points, bands at 22 k-points) on 16 vCPUs (AMD EPYC), summing to 11 min.", "r²SCAN+U single point with band energies (30 atoms, 16 k-points, bands at 1 k-point, spin-polarised): 32 s on 4 vCPUs (AMD EPYC).", "HSE06 single point with band energies (30 atoms, 16 k-points, bands at 1 k-point, spin-polarised): 63 s on 16 vCPUs (AMD EPYC).", "HSE06 single point, 3 runs (60 atoms, spin-polarised, cell with vacuum): from 2.9 min (4 k-points) to 5.8 min (6 k-points) on 16 vCPUs (AMD EPYC), summing to 14 min.", "Together these used 16 vCPU-hours.", "These runs were for 3 cuts of its faces together."]}}